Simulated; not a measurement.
{"material": "amorphous Nb₄₅Te₅₅ oxide", "family": "optical oxide films and glasses", "design": {"base": "Te", "second": "Nb", "second_percent": 45, "third": null, "third_percent": 0, "fourth": null, "fourth_percent": 0}, "nominal_atomic_percent": {"Nb": 13.95, "O": 68.99, "Te": 17.05}, "method": "One cell of this glass, which learned potentials quenched from the melt and DFT then relaxed. One cell's values scatter about the glass's. Springs kept the hot anions from pairing. So fast a quench leaves more disorder than a real glass has, and the composition may really crystallise or unmix. VASP then calculated the cells in r²SCAN+rVV10 at one k-point, without spin. A cell counts as relaxed if no force is over 0.15 eV/Å. A learned potential proposes how the ions follow a strain or a field, and directions in which it slides are pinned. That can leave one cell's modulus a fifth too high. The moduli are Voigt's averages, an upper bound. Neighbours are counted within 1.32 times the cation's usual distance to its three nearest anions, and their means are over the cations. The mean bond length averages each kind of bond's median. The formation energy is from the elements' crystals and molecules, whose runs had their own cutoff and k-meshes, with no correction. The electrons' responses are plain r²SCAN's. The spectrum is of independent electrons on a finer mesh, with the empty bands raised by HSE06's shift. Tauc's line is fitted where α is 30,000 to 200,000 per cm, and no gap is given where it ends well below the cells' lowest transitions. The index is at 633 nm, from ε∞ in a finite field, with that spectrum's dispersion.", "check_against_measurements": {"summary": "Against measurements on dense films and bulk glasses of oxides and oxynitrides, this method's mean error, and its root-mean-square error in a change, were: density 1% low and 5% (45 cases); Young's modulus 18% low and 21% (29 cases); index 1% high and 3% (34 cases); dielectric constant κ 3% low and 37% (76 cases); Tauc gap 13% low and 23% (31 cases, and 1 with no value). Over amorphous materials of all sorts, they were 1% high and 2% for 50 bond lengths, and 1% high and 13% for 53 coordination numbers. No formation energy or thermal conductivity was compared.", "properties": {"density": {"bar": "met", "least_change_taken_as_resolved": "12%"}, "Young's modulus": {"bar": "missed, with an error in a change of 21% (23% among films), against a bar of 11% and 64% for predicting no change", "least_change_taken_as_resolved": "26%"}, "refractive index": {"bar": "missed, with an error in a change of 4.1% among films, against a bar of 3.5% and 19% for predicting no change", "least_change_taken_as_resolved": "7%"}, "dielectric constant κ": {"bar": "missed, with an error in a change of 37% (45% among films), against a bar of 15% and 90% for predicting no change", "least_change_taken_as_resolved": "57%"}, "Tauc gap": {"bar": "missed, with an error in a change of 23%, against a bar of 9% and 39% for predicting no change", "least_change_taken_as_resolved": "26%"}, "mean bond length": {"bar": "missed, with an error in a change of 2.7% among films, against a bar of 2% and 22% for predicting no change", "least_change_taken_as_resolved": "4%"}, "mean coordination number": {"bar": "missed, with an error in a change of 13% (15% among films), against a bar of 10% and 69% for predicting no change", "least_change_taken_as_resolved": "17%"}}}, "atoms_in_the_cell": {"Nb": 14, "O": 69, "Te": 17}, "density_g_per_cm3": 4.858, "mean_coordination": 4.806, "mean_bond_length_angstrom": 1.957, "formation_energy_ev_per_atom": -1.949, "static_dielectric_constant": 32.391, "refractive_index": 2.163, "tauc_gap_ev": 3.654, "electronic_dielectric_constant": 4.413, "hse06_gap_between_levels_at_gamma_ev": 3.783, "failures": ["It gave no elastic constants. They came out unstable, which this method's noise can cause."], "structure_from_the_learned_potential": {"cubic_cell_side_angstrom": 11.545, "positions_angstrom": {"Nb": [[7.326, 6.932, 2.587], [9.441, 8.424, 11.49], [3.841, 9.769, 0.305], [4.576, 6.712, 11.41], [0.485, 9.467, 6.959], [1.482, 0.478, 0.932], [5.378, 9.866, 3.645], [6.265, 1.184, 3.451], [8.306, 3.589, 3.803], [3.404, 5.759, 7.987], [6.545, 9.653, 9.876], [2.761, 7.697, 4.814], [10.596, 6.504, 8.268], [2.713, 3.599, 0.803]], "O": [[9.669, 3.15, 2.181], [1.685, 5.241, 8.787], [7.599, 3.779, 5.721], [4.275, 0.532, 7.595], [2.393, 9.93, 7.473], [0.987, 4.784, 0.016], [0.362, 7.863, 7.918], [1.017, 0.59, 10.772], [3.018, 7.084, 6.692], [4.8, 4.165, 5.381], [8.965, 6.816, 7.676], [2.927, 1.999, 5.264], [7.268, 7.894, 9.33], [5.451, 9.637, 8.326], [11.106, 5.289, 6.848], [1.437, 0.087, 3.492], [7.36, 11.192, 9.001], [3.295, 7.971, 0.656], [8.315, 9.795, 10.982], [10.88, 1.429, 7.874], [6.414, 1.049, 1.455], [5.02, 10.021, 5.604], [3.779, 3.854, 7.721], [2.083, 4.637, 6.044], [1.528, 9.189, 5.354], [8.795, 1.786, 9.772], [10.733, 8.149, 5.668], [5.517, 5.905, 7.802], [5.791, 6.705, 1.568], [3.567, 0.398, 0.552], [8.341, 7.263, 0.88], [2.933, 10.038, 10.146], [8.282, 1.771, 3.82], [10.626, 5.067, 9.551], [3.673, 5.304, 0.598], [0.353, 10.42, 8.741], [0.35, 2.879, 5.688], [5.023, 9.926, 1.803], [0.98, 0.238, 6.204], [5.331, 8.566, 10.999], [10.958, 5.684, 2.315], [9.82, 4.159, 4.734], [2.59, 3.086, 10.588], [6.496, 8.382, 3.579], [6.644, 5.697, 3.991], [8.964, 7.585, 3.587], [8.606, 0.862, 7.014], [6.125, 5.792, 10.606], [6.978, 11.02, 3.83], [1.381, 7.03, 3.692], [11.282, 11.399, 1.64], [10.373, 10.535, 6.538], [4.38, 2.788, 1.207], [1.662, 2.218, 1.618], [1.996, 4.691, 2.453], [10.068, 10.179, 3.695], [6.338, 3.221, 3.305], [3.763, 6.592, 9.634], [5.919, 1.571, 5.44], [3.587, 8.994, 3.807], [2.057, 10.166, 1.239], [4.056, 6.425, 4.281], [10.729, 2.899, 11.433], [8.104, 3.434, 0.145], [10.799, 8.833, 1.194], [5.479, 10.949, 10.948], [8.282, 5.132, 2.35], [4.599, 0.35, 3.508], [10.198, 7.618, 10.065]], "Te": [[1.156, 6.259, 1.869], [10.525, 0.939, 6.08], [0.674, 3.935, 9.872], [0.172, 9.857, 2.649], [7.027, 6.036, 8.955], [9.649, 4.678, 1.006], [4.975, 4.856, 3.592], [2.184, 2.906, 6.805], [9.161, 1.877, 0.166], [2.518, 0.03, 5.02], [5.171, 1.353, 0.059], [5.729, 11.083, 7.033], [0.099, 4.715, 5.147], [2.103, 11.194, 8.893], [9.223, 8.913, 4.918], [9.249, 0.247, 8.713], [6.024, 3.15, 6.479]]}}, "structure_relaxed_by_dft": {"cubic_cell_side_angstrom": 11.606, "positions_angstrom": {"Nb": [[7.315, 6.995, 2.631], [9.456, 8.454, 11.546], [3.794, 9.769, 0.38], [4.614, 6.717, 11.406], [0.482, 9.511, 7.017], [1.483, 0.438, 1.096], [5.477, 10.029, 3.701], [6.364, 1.263, 3.4], [8.449, 3.589, 3.792], [3.423, 5.724, 7.985], [6.451, 9.769, 9.899], [2.751, 7.711, 4.854], [10.646, 6.557, 8.234], [2.721, 3.595, 0.777]], "O": [[9.75, 3.199, 2.122], [1.757, 5.171, 8.809], [7.684, 3.915, 5.655], [4.05, 0.691, 7.378], [2.346, 9.981, 7.607], [1.058, 4.824, 11.538], [0.349, 7.915, 8.035], [0.998, 0.479, 10.986], [3.03, 7.061, 6.696], [4.861, 4.174, 5.34], [9.025, 6.926, 7.619], [2.879, 2.05, 5.234], [7.052, 8.083, 9.047], [5.272, 10.001, 8.414], [11.219, 5.406, 6.793], [1.536, 0.132, 3.497], [7.4, 11.291, 9.14], [3.334, 7.905, 0.693], [8.217, 9.708, 11.033], [10.956, 1.354, 7.988], [6.421, 1.081, 1.414], [5.278, 10.25, 5.678], [3.903, 3.813, 7.736], [2.164, 4.589, 6.165], [1.56, 9.157, 5.439], [8.908, 1.798, 9.85], [10.832, 8.199, 5.74], [5.516, 5.903, 7.775], [5.848, 6.746, 1.536], [3.546, 0.352, 0.675], [8.451, 7.327, 1.006], [2.858, 10.024, 10.289], [8.391, 1.772, 3.779], [10.739, 5.112, 9.518], [3.849, 5.199, 0.46], [0.29, 10.436, 8.846], [0.375, 2.871, 5.932], [4.956, 9.937, 1.896], [0.996, 0.202, 6.221], [5.289, 8.626, 11.014], [11.065, 5.631, 2.309], [10.0, 4.075, 4.735], [2.627, 3.004, 10.664], [6.687, 8.573, 3.494], [6.527, 5.838, 4.008], [9.004, 7.395, 3.816], [8.683, 0.834, 7.116], [6.282, 5.996, 10.601], [7.091, 11.151, 3.735], [1.362, 7.145, 3.603], [11.305, 11.411, 1.752], [10.466, 10.587, 6.563], [4.349, 2.728, 1.3], [1.612, 2.24, 1.607], [2.085, 4.809, 2.359], [9.983, 10.015, 3.662], [6.481, 3.273, 3.283], [3.809, 6.574, 9.64], [6.031, 1.67, 5.419], [3.797, 8.977, 4.065], [2.061, 10.128, 1.33], [3.91, 6.327, 4.216], [10.779, 3.039, 11.44], [8.163, 3.487, 0.134], [10.882, 8.871, 1.154], [5.421, 11.002, 11.085], [8.34, 5.163, 2.409], [4.712, 0.379, 3.537], [10.073, 7.578, 10.098]], "Te": [[1.155, 6.335, 1.838], [10.598, 0.925, 6.191], [0.643, 3.946, 9.906], [0.053, 9.814, 2.672], [7.032, 6.2, 8.882], [9.679, 4.786, 1.027], [4.964, 4.881, 3.555], [2.322, 2.849, 6.908], [9.26, 1.973, 0.182], [2.543, 0.091, 5.05], [5.091, 1.344, 0.087], [5.65, 11.403, 7.13], [0.193, 4.62, 5.198], [2.02, 11.196, 9.068], [9.242, 8.812, 5.013], [9.284, 0.232, 8.825], [6.133, 3.257, 6.434]]}}, "run_times": ["melt and quench on the learned potential PET-MAD-S 1.6 (with VASP's single points, to correct its pressure), 6 runs (100 atoms): 7,843 to 10,471 s each on 4 vCPUs (AMD EPYC).", "r²SCAN+rVV10 relaxation in VASP, 6 runs (100 atoms): 884 to 2,819 s each on 16 vCPUs (AMD EPYC).", "r²SCAN response to a field in VASP, 4 runs (100 atoms): 1,398 to 3,571 s each on 16 vCPUs (AMD EPYC, Intel Xeon).", "r²SCAN+rVV10 force constants in VASP, 4 runs (100 atoms): 733 to 999 s each on 16 vCPUs (AMD EPYC).", "r²SCAN+rVV10 elastic constants in VASP, 5 runs (100 atoms): 1,028 to 1,475 s each on 16 vCPUs (AMD EPYC, Intel Xeon).", "HSE06 levels in VASP, 4 runs (100 atoms): 266 to 352 s each on 16 vCPUs (AMD EPYC, Intel Xeon).", "r²SCAN optical spectrum in VASP, 4 runs (100 atoms): 853 to 1,168 s each on 16 vCPUs (AMD EPYC).", "r²SCAN response to a field in VASP (again, by damped steps, as the Born charges had missed their sum rule) (100 atoms): 6,060 s on 16 vCPUs (AMD EPYC).", "r²SCAN+rVV10 elastic constants in VASP, with no result: 1,831 s on 16 vCPUs (AMD EPYC)."]}